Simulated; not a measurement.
{"formula": "Co2NiZn", "space_group": "P4mm", "property": "orbital make-up of the electronic states", "method": {"name": "r²SCAN, with Löwdin's projections of the states", "program": "our DFT code", "known_error": "In our tests on 61 crystals, our DFT code and VASP agreed within 0.05 eV on a centre and 1 point on a share nine times in ten, but another choice of orbitals often changes a share by 10 to 60% of itself, and typically moves a centre by 0.1 eV, or by 0.3 for an early metal's d and 0.7 for a metal's p."}, "notes": ["Our DFT code projects the states on free atoms' orbitals, made orthogonal by Löwdin's method, and our own script averages over energy, so counts and shares are approximate.", "A shell's centre is the mean energy of the middle 80% of its filled states, over all its element's atoms, and its marks are the means around their 10% and 90% points. Its count includes its share of the bonds, so a formally empty shell has one too.", "In our tests against measurement (in arXiv:1505.05245 and arXiv:2007.11150), r²SCAN put the d states of Zn and Cd 1.6 to 3.2 eV too high.", "Energies are from the Fermi level, and states are counted down to −12 eV, or −17 for Zn 3d. A shell may have gaps between its marks, so its centre is a mean and needn't be a level. Weight in a distant band can pull a mark far out, and the centre too.", "Densities of states are of both spins, and are converged to about 5%, except beside narrow peaks and in dips. Those at the Fermi level are averaged over about 0.1 eV, so beside a steep edge they take in its tail.", "The rest of the states lies in shells that aren't named, such as most elements' outer s, or in no orbital, as between the atoms. Most metals' empty p shells aren't projected on, so their neighbours' counts and shares take in part of that weight.", "The remaining notes are on the crystal's structure and ground state.", "r²SCAN puts the magnetic metals Cr, Fe and Co too low in energy beside many of their compounds, so one that has been made can seem unstable, most of all where that element is among its competing phases.", "r²SCAN can give a metal moments that are too large, or that the real one lacks, and can choose the wrong order."], "structure": {"cell": {"a": 2.543, "c": 6.976}, "sites": [["Co", "1a", 0, 0, 0], ["Co", "1b", 0.5, 0.5, 0.237], ["Ni", "1a", 0, 0, 0.4767], ["Zn", "1b", 0.5, 0.5, 0.7312]], "relaxed_in": "r²SCAN", "starting_structure": "a calculated one from the Alexandria database"}, "values": {"filled_shells": {"Co 3d": {"electrons_per_atom": 7.8, "centre_eV": -2.81, "lower_mark_eV": -4.9, "upper_mark_eV": -0.9}, "Ni 3d": {"electrons_per_atom": 8.9, "centre_eV": -2.13, "lower_mark_eV": -4.0, "upper_mark_eV": -0.9}, "Zn 3d": {"electrons_per_atom": 10.0, "centre_eV": -7.63, "lower_mark_eV": -8.2, "upper_mark_eV": -6.9}}, "states_at_the_fermi_level_per_eV_per_atom": 0.62, "mean_states_per_eV_per_atom_in_ranges_from_the_fermi_level": {"−1.5 to 0 eV": 1.23, "−0.3 to 0 eV": 0.6, "0 to 0.3 eV": 0.62, "0 to 1.5 eV": 0.77}, "shares_at_the_fermi_level_percent": {"Co 3d": 59, "Ni 3d": 22, "the rest": 18}, "states_at_the_fermi_level_per_eV_per_atom_of_its_element": {"Co 3d": 0.73, "Ni 3d": 0.54, "Zn 3d": 0.012}}, "ground_state": {"method": "r²SCAN", "program": "our DFT code", "energy_above_hull_meV_per_atom": 88, "magnetic_order": "antiferromagnetic"}, "notes_on_the_results": {"notes": ["Within 1.5 eV of the Fermi level the density of states, per eV and atom and averaged over about 0.1 eV, is highest (2.32) at −1.40 eV. It stays above half of that from −1.68 to −0.93 eV, which reaches beyond those 1.5 eV. Within 1.5 eV of the Fermi level it is lowest (0.47) at the upper end of that range."]}, "run_times": {"this_property": ["Our DFT code, r²SCAN single point with density of states (8 atoms, 588 k-points, 3,380-point k-mesh for the density of states, spin-polarised): 20 s on 16 vCPUs (AMD EPYC)."]}}